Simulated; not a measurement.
{"formula": "BiInS2", "space_group": "R3m", "property": "effective masses", "method": {"name": "r²SCAN+rVV10 without spin–orbit coupling or phonons, as the bare bands' conductivity masses, averaged over each edge's carriers at 300 K", "program": "The DFT code and BoltzTraP2 26.3.1", "known_error": "In our tests on two lead chalcogenides, of whose gaps spin–orbit coupling takes much, masses without it were about four times the measured ones or more."}, "notes": ["A carrier's mass is the harmonic mean over directions.", "The distance to the next band is the least at one k-point, among the states within 0.1 eV of the edge.", "The remaining notes are on the crystal's structure and ground state.", "The ground state's two gaps alone don't show whether spin–orbit coupling has inverted the bands.", "Without spin–orbit coupling, the gap in r²SCAN+rVV10 of a compound of Pb, Bi or Po can be far wider than the real one, as it is in PbTe and Bi₂Te₃.", "With spin–orbit coupling a gap in r²SCAN+rVV10 is usually too narrow, unless the bands are inverted, so it needn't be nearer the real one than the gap without."], "caution": "Some of these results are doubtful; see the notes after them.", "structure": {"cell": {"a": 4.005, "c": 23.126}, "sites": [["Bi", "3a", 0, 0, 0], ["In", "3a", 0, 0, 0.1786], ["S", "3a", 0, 0, 0.3982], ["S", "3a", 0, 0, 0.5892]], "relaxed_in": "r²SCAN+rVV10", "starting_structure": "a calculated one from the Alexandria database"}, "values": {"electron_mass_mₑ": 0.37, "electron_masses_by_direction_mₑ": {"in the ab plane": 0.4, "along c": 0.33}, "electron_density_of_states_mass_mₑ": 0.82, "effective_density_of_conduction_states_at_300_K_per_cm3": 1.9e+19, "conduction_bottom_at": "Γ", "distance_to_the_next_conduction_band_eV": 1.25, "hole_mass_mₑ": 0.44, "hole_masses_by_direction_mₑ": {"in the ab plane": 0.57, "along c": 0.3}, "hole_density_of_states_mass_mₑ": 0.61, "effective_density_of_valence_states_at_300_K_per_cm3": 1.2e+19, "valence_top_at": "Γ", "distance_to_the_next_valence_band_eV": 1.87}, "ground_state": {"method": "r²SCAN+rVV10", "program": "dft", "energy_above_hull_meV_per_atom": 181, "magnetic_order": "none"}, "notes_on_the_results": {"notes": ["Spin–orbit coupling, which is left out, takes much of HSE06's gap, so the real masses may be far from these, and even several times lighter.", "Spin–orbit coupling may invert these bands, which would make these masses false.", "The remaining notes are on the crystal's structure and ground state.", "Another structure of this formula, one from Alexandria in space group P2_1/m, lies 151 meV per atom below the crystal."]}, "run_times": {"this_property": ["r²SCAN+rVV10 single point with band energies, 6 runs (4 atoms, 256 k-points): from 7 s (bands at 58 k-points) to 14 s (bands at 320 k-points) on 4 vCPUs (AMD EPYC), summing to 68 s.", "BoltzTraP2, band interpolation and Boltzmann transport (4 atoms, 2 bands, 649 irreducible k-points): 41 s on 4 vCPUs (AMD EPYC).", "Together these used 7.3 vCPU-minutes."]}}